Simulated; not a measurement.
{"formula": "Lu8Te", "space_group": "P-62m", "property": "relaxed structure and formation energy", "method": {"name": "r²SCAN", "program": "dft", "known_error": "On alloys and other crystals with few anions or none in our tests, it missed measured formation enthalpies by 0.05 eV per atom and volumes by 1.5% on average. Its competing phases and elements may have used any of our builds. Put on one zero, their energies agreed within 0.13 meV per atom in nine of ten, but about one magnetic run in fifty ended in another state."}, "notes": ["A learned potential took the relaxation's first steps, and DFT finished it. No distortion of lower symmetry was looked for, except any that an order of spins or orbitals brings, so the crystal may be unstable against one.", "The values with spin–orbit coupling rest on a further run, with no atom moved. All the others leave it out.", "The hull is built from a list of measured and predicted phases of these elements, in the same method. Most of those were relaxed by a learned potential and then loosely by DFT, which in a few left the potential's cell as it was.", "The states at the Fermi level are averaged over about 0.1 eV.", "A label such as Lu1 counts that element's sites, in the structure's order.", "The formation energy is relative to hcp Lu (ferromagnetic in r²SCAN, unlike the real metal; the moments lower that metal by about 25 meV per Lu atom) and trigonal Te.", "Our list of phases has no other structure of this formula, so none was compared."], "structure": {"cell": {"a": 8.947, "c": 3.688}, "sites": [["Lu", "2c", "1/3", "2/3", 0], ["Lu", "3f", 0.2772, 0, 0], ["Lu", "3g", 0.612, 0, 0.5], ["Te", "1b", 0, 0, 0.5]], "relaxed_in": "r²SCAN", "before_relaxation": {"source": "a measured one from the Crystallography Open Database", "space_group": "P-62m", "cell": {"a": 9, "c": 3.687}, "sites": [["Lu", "2c", "1/3", "2/3", 0], ["Lu", "3f", 0.277, 0, 0], ["Lu", "3g", 0.6135, 0, 0.5], ["Te", "1b", 0, 0, 0.5]]}}, "values": {"formation_energy_eV_per_atom": -0.307, "energy_above_hull_meV_per_atom": 0, "cohesive_energy_eV_per_atom": 4.41, "band_gap_eV": 0.0, "states_at_fermi_level_per_eV_per_atom": 0.84, "unenhanced_sommerfeld_coefficient_mJ_per_K2_per_mol_of_atoms": 1.98, "density_g_per_cm3": 9.92, "volume_Å3_per_atom": 28.41, "magnetic_order": "none", "formation_energy_with_spin_orbit_eV_per_atom": -0.304, "band_gap_with_spin_orbit_eV": 0.0, "states_at_fermi_level_with_spin_orbit_per_eV_per_atom": 0.84, "dimensions_of_bonding": 3, "is_polar": false, "nearest_neighbours_Å": {"Lu–Te": 3.09, "Lu–Lu": 3.26}, "neighbours": {"Lu1": "11 Lu (3 at 3.26, 6 at 3.33 and 2 at 3.69 Å)", "Lu2": "2 Te at 3.09 Å and 10 Lu at 3.26 to 3.69 Å", "Lu3": "12 Lu at 3.33 to 3.69 Å and 1 Te at 3.47 Å", "Te": "9 Lu (6 at 3.09 and 3 at 3.47 Å)"}, "lowest_mixture_of_other_formulas": [{"formula": "Lu", "share_of_atoms": 0.593}, {"formula": "Lu8Te3", "space_group": "C2/m", "share_of_atoms": 0.407, "formation_energy_eV_per_atom": -0.735, "structure_is_by_analogy": true}], "energy_above_that_mixture_meV_per_atom": -7}, "measured": ["Measured at an unlisted temperature: a = 9.000 Å and c = 3.687 Å (Chen and Corbett, Journal of the American Chemical Society 125, 7794, 2003; COD 4124484). The relaxed volume is 1.1% smaller. In the measured cell, the relaxed fractional coordinates put every atom within 0.02 Å of its measured place.", "Measured: volume 28.74 Å³/atom (diffraction)."], "notes_on_the_results": {"notes": ["The relaxed crystal is itself among the listed phases, one from the Materials Project, and the Materials Project or the COD lists a sample in its space group.", "No lower state came from starting with parallel or opposed spins."]}, "run_times": {"relaxation_and_ground_state": ["r²SCAN single point (9 atoms, 63 k-points, spin-polarised): 43 s on 4 vCPUs (AMD EPYC).", "r²SCAN relaxation (9 atoms, 250 k-points, 6 steps): 16 s on 16 vCPUs (AMD EPYC).", "r²SCAN single point, 11 runs (9 atoms): from 14 s (160 k-points, light settings) to 64 s (160 k-points, spin-polarised, light settings) on 4 vCPUs (AMD EPYC), summing to 7.0 min.", "r²SCAN single point, 6 runs (spin-polarised, light settings): from 19 s (18 atoms, 80 k-points) to 33 s (9 atoms, 160 k-points) on 16 vCPUs (AMD EPYC), summing to 2.4 min.", "r²SCAN single point with band energies (9 atoms, 275 k-points, bands at 108 k-points): 18 s on 16 vCPUs (AMD EPYC).", "r²SCAN single point with density of states (9 atoms, 128 k-points, 1,024-point k-mesh for the density of states): 35 s on 4 vCPUs (AMD EPYC).", "r²SCAN+SOC single point with density of states (9 atoms, 128 k-points, 1,024-point k-mesh for the density of states): 46 s on 16 vCPUs (AMD EPYC).", "Together these used 93 vCPU-minutes."]}}